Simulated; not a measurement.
{"formula": "MgZn2Ti3O8", "space_group": "C2/m", "property": "magnetic ordering temperature, exchange couplings and magnons", "method": {"name": "r²SCAN+U (U = 1.4 eV on Ti) fit to collinear orders' energies, with a classical Monte Carlo", "program": "The DFT code and UppASD 6.0.2", "known_error": "On oxides and fluorides with a U it was mostly too low, and came within a quarter of the measured ordering temperature for 7 of 9 in our first test but only 1 of 11 in a second, where it gave 0.1 to 2 times the measured one, and it was far too high for a ferromagnetic iodide."}, "notes": ["The couplings are from the energies of collinear orders, with the relaxed crystal held. 18 runs were made, in cells of up to 56 atoms. The k-meshes have 32 to 75 points.", "The magnons are from linear spin-wave theory without anisotropy.", "The Curie–Weiss temperature is much rougher than an ordering temperature, and can have the wrong sign where couplings compete.", "A coupling's neighbours are the number of such pairs that an atom of its first site has, on average.", "With the same couplings, quantum spins S would have mean-field and Curie–Weiss temperatures (S + 1)/S times as large as these classical ones.", "With a U the couplings and magnons may still be too strong. Classical spins order too low, which can hide that in the temperature.", "An element's sites are numbered as they come in the structure.", "The remaining notes are on the crystal's structure and ground state.", "r²SCAN+U can choose the wrong magnetic order, or give one to a crystal that really has none.", "A U can give moments to a compound with one d electron that really has none, as it does the metal SrVO₃, and VO₂, whose ions really pair.", "With a U, an order of the d orbitals can distort a crystal far more than it really does."], "caution": "The crystal's structure or ground state is in some doubt; see the notes after the results.", "structure": {"cell": {"a": 10.315, "b": 6.004, "c": 5.97, "beta": 124.6}, "sites": [["Mg", "2a", 0, 0, 0], ["Zn", "4i", 0.3775, 0, 0.1325], ["Ti", "2c", 0, 0, 0.5], ["Ti", "4f", 0.25, 0.25, 0.5], ["O", "4i", 0.2374, 0, 0.7284], ["O", "4i", 0.2444, 0, 0.2756], ["O", "8j", 0.0066, 0.2275, 0.2668]], "relaxed_in": "r²SCAN+U (U = 1.4 eV on Ti)", "starting_structure": "a calculated one from the Materials Project"}, "values": {"neel_temperature_K": 49, "mean_field_temperature_K": 68, "curie_weiss_temperature_K": -16, "model_keeps_the_order": true, "magnon_bandwidth_meV": 49, "fastest_magnon_speed_km_per_s": 15, "slowest_magnon_speed_km_per_s": 9.5, "mean_spins_with_what_they_induce_μB": {"Ti2": 1.0}, "chief_couplings": [{"pair": "Ti2–Ti2", "distance_Å": 3.0, "neighbours": 2, "spins": "parallel", "J_meV": 3.36}, {"pair": "Ti2–Ti2", "distance_Å": 5.16, "neighbours": 2, "spins": "opposed", "J_meV": 0.8}, {"pair": "Ti2–Ti2", "distance_Å": 5.97, "neighbours": 2, "spins": "opposed", "J_meV": -4.32}, {"pair": "Ti2–Ti2", "distance_Å": 6.0, "neighbours": 2, "spins": "parallel", "J_meV": -0.11}, {"pair": "Ti2–Ti2", "distance_Å": 6.02, "neighbours": 2, "spins": "opposed", "J_meV": -1.94}, {"pair": "Ti2–Ti2", "distance_Å": 6.68, "neighbours": 4, "spins": "parallel", "J_meV": 0.05}]}, "ground_state": {"method": "r²SCAN+U", "program": "dft", "energy_above_hull_meV_per_atom": 32, "magnetic_order": "antiferromagnetic"}, "notes_on_the_results": {"notes": ["They are fitted to E = −Σ J e·e over pairs of unit vectors, so a positive J favours parallel spins. There are 10 couplings, out to 6.7 Å, which take in those of longer bonds. Of the couplings, 4 are too small to tell from none, and taken as none. The fit misses the energies by 0.10 meV per spin, where those energies span 20 meV per spin.", "All of one atom's couplings add up to: Ti2 +17.6 meV. In such a sum each counts as positive where it favours this order. In the model, parallel spins lie 11 meV per spin above this order, with the structure held.", "In the model this order is stable against every small turn, so no spiral, canting or other order lies lower.", "The remaining notes are on the crystal's structure and ground state.", "The crystal's relaxation began in space group R-3m with 14 atoms in the primitive cell, and didn't keep that symmetry.", "Learned potentials relaxed some other structures of this formula and put them higher, and DFT didn't calculate them, so one may still be lower."]}, "run_times": {"this_property": ["r²SCAN+U single point, 18 runs (spin-polarised): from 18 s (28 atoms, 75 k-points) to 45 s (56 atoms, 32 k-points) on 16 vCPUs (AMD EPYC), summing to 9.3 min.", "UppASD, classical Heisenberg Monte Carlo temperature scan with the model's ground state and spin waves (4 spins and 28 couplings per cell, supercells of some thousands of spins): 19 s on 16 vCPUs (AMD EPYC).", "Together these used 2.6 vCPU-hours."]}}